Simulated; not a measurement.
{"formula": "CsMnPuCl6", "space_group": "P312", "property": "relaxed structure and formation energy", "method": {"name": "r²SCAN+U (U = 1.7 eV on Mn and 1 eV on Pu)", "program": "our DFT code", "known_error": "On 18 oxides and halides of Np and Pu in our tests, each left out of the fit of its elements' energies, it missed measured formation enthalpies by 0.04 eV per atom on average, but, partly against estimated enthalpies, it put some halides 0.05 to 0.27 too low."}, "notes": ["A learned potential took the relaxation's first steps, and DFT finished it. No distortion of lower symmetry was looked for, except any that an order of spins or orbitals brings, so the crystal may be unstable against one.", "The values with spin–orbit coupling rest on a further run, with no atom moved and the spins started along c. All the others leave it out.", "The hull is built from a list of measured and predicted phases of these elements, in the same method. Most of those were relaxed by a learned potential and then loosely by DFT, which in a few left the potential's cell as it was.", "The energies of the metals with a U, and of O₂, F₂ and Cl₂, each have a shift that is fitted to measured formation enthalpies.", "The density takes Pu's mass number as 244.", "The formation energy is relative to bcc Cs, Mn's fitted energy, Pu's fitted energy and Cl₂'s fitted energy.", "Our list of phases has no other structure of this formula, so none was compared.", "The moments on plutonium are the spins alone, without the orbital moment, which opposes the spin and is usually as large or larger. The real moments on plutonium, and their order, may be quite different, or they may vanish. With five 5f electrons plutonium's real moment is about 1 μB at most, and with six it is zero, so a larger spin here doesn't mean a larger real moment.", "Plutonium has no stable isotope, so this crystal is radioactive.", "The formation energy isn't corrected for spin–orbit coupling.", "In our tests on five chlorides and bromides, the gap in r²SCAN with a U was up to 1.5 eV too narrow.", "With spin–orbit coupling a gap in r²SCAN+U is usually too narrow, so it needn't be nearer the real one than the gap without.", "r²SCAN+U can choose the wrong magnetic order, or give one to a crystal that really has none."], "caution": "Some of these results are doubtful; see the notes after them.", "values": {"formation_energy_eV_per_atom": -2.154, "energy_above_hull_meV_per_atom": 31, "band_gap_eV": 2.0, "gap_is_direct": true, "least_direct_gap_eV": 2.0, "density_g_per_cm3": 3.34, "volume_Å3_per_atom": 35.57, "magnetic_order": "ferrimagnetic", "kind_of_order_is_decided_in_this_method": true, "net_moment_μB_per_formula_unit": 0.0, "band_gap_with_spin_orbit_eV": 1.85, "dimensions_of_bonding": 3, "is_polar": false, "nearest_neighbours_Å": {"Mn–Cl": 2.56, "Pu–Cl": 2.74, "Cs–Cl": 3.5}, "neighbours": {"Cs": "6 Cl at 3.50 Å [CsCl₆ octahedron, angles 79 to 103°]", "Mn": "6 Cl at 2.56 Å [MnCl₆ octahedron, angles 85 to 96°]", "Pu": "6 Cl at 2.74 Å [PuCl₆ octahedron, angles 79 to 96°]", "Cl": "1 Mn at 2.56 Å, 1 Pu at 2.74 Å and 1 Cs at 3.50 Å"}, "shortest_distances_of_other_pairs_Å": {"Mn–Pu": 4.0}, "lowest_mixture_of_other_formulas": [{"formula": "CsMnCl3", "space_group": "R-3m", "share_of_atoms": 0.556, "formation_energy_eV_per_atom": -1.964, "structure_is_from": "the Materials Project"}, {"formula": "PuCl3", "space_group": "P6_3/m", "share_of_atoms": 0.444, "formation_energy_eV_per_atom": -2.461, "structure_is_from": "the Materials Project"}], "energy_above_that_mixture_meV_per_atom": 31}, "structure": {"cell": {"a": 6.921, "c": 7.717}, "sites": [["Cs", "1a", 0, 0, 0], ["Mn", "1d", "1/3", "2/3", 0.5], ["Pu", "1f", "2/3", "1/3", 0.5], ["Cl", "6l", 0.0193, 0.3817, 0.6938]], "relaxed_in": "r²SCAN+U (U = 1.7 eV on Mn and 1 eV on Pu)", "before_relaxation": {"source": "a calculated one from the Alexandria database", "space_group": "P312", "cell": {"a": 6.971, "c": 7.681}, "sites": [["Cs", "1a", 0, 0, 0], ["Mn", "1d", "1/3", "2/3", 0.5], ["Pu", "1f", "2/3", "1/3", 0.5], ["Cl", "6l", 0.0193, 0.3862, 0.6932]]}}, "repeats": [{"of": "relaxation and ground state", "report": ["VASP relaxed CsMnPuCl₆ again in r²SCAN+U, from our DFT code's structure and magnetic order, with VASP's own PAW files. Our DFT code's values are in brackets.", "It has space group P312, with a = 6.910 Å (6.921 Å), c = 7.733 Å (7.717 Å), and no atom shifted by more than 0.006 Å within the cell.", "Formation energy: −2.146 eV per atom (−2.154).", "Volume: 35.53 Å³ per atom (35.57).", "Gap: 1.97 eV (2.00).", "Largest site moment: 4.71 μB (4.71).", "VASP's U acts within its atomic spheres, on other orbitals than our DFT code's, so the codes differ more than they would without a U. VASP's fitted energies for Mn, Pu and Cl were matched to our DFT code's results, so the formation energies agree partly by construction.", "In VASP, a first run didn't end in the state that it was started in. A second, with more careful steps, did and lay lower, so the first was set aside.", "In the repeat of the ground state's state, each element's largest moment in μB is Mn 4.52 (4.51) and Pu 4.71 (4.71).", "The repeat ended in the magnetic order that it was started in.", "VASP can't search for the lowest filling of the d and f orbitals, so it was started from the one that our DFT code found, and kept that. Started from free atoms instead, it finds the same filling."], "run_times": {"this_calculation": ["The learned potential PET-OMat, finite-difference Hessian to precondition DFT's relaxation (9 atoms): 7 s on 4 vCPUs (AMD EPYC)."]}}], "notes_on_the_results": {"notes": ["Through its 6 Cl, Mn shares edges with 3 Pu. Through its 6 Cl, Pu shares edges with 3 Mn. That count leaves out Cs.", "An order of the f orbitals shifts atoms by up to 0.03 Å, which is averaged out in the structure that is given.", "Occupations of the d and f shells' natural orbitals, out of 1 for each spin, with U = 1.7 eV on Mn and 1 eV on Pu: Mn, majority 1.00 × 5 and minority 0.09 × 2, 0.02 × 3; Pu, majority 1.00, 0.99 × 4, 0.07, 0.06 and minority 0.04 × 2, 0.03, 0.02 × 2, 0.01, 0.00. These 5f orbitals are found without spin–orbit coupling, which would mix them, so the real states are combinations of them.", "The electrons with a U may settle in several states, and this is the lowest that a search found in this cell. The orbitals with a U have less symmetry than the starting structure, and the atoms were free to follow.", "The band gap is direct, at M. Both edges of the gap belong to the spin of the negative moments."]}, "run_times": {"relaxation_and_ground_state": ["The learned potential PET-OMat, first guess at the structure, which DFT may not use (9 atoms): 11 s on 4 vCPUs (AMD EPYC).", "Our DFT code, r²SCAN+U single point, 26 runs (spin-polarised): from 33 s (9 atoms, 3×3×3 k-mesh, light settings) to 12 min (9 atoms, 48 k-points) on 4 vCPUs (Intel Xeon), summing to 53 min.", "Our DFT code, r²SCAN+U search for the lowest filling of the orbitals, 3 runs (9 atoms, 12 k-points, spin-polarised, light settings): 50 s to 6.0 min each on 4 vCPUs (Intel Xeon), summing to 8.8 min.", "Our DFT code, r²SCAN+U relaxation, 7 runs (spin-polarised): from 90 s (9 atoms, 144 k-points, 3 steps) to 4.1 min (18 atoms, 72 k-points, 3 steps) on 16 vCPUs, summing to 20 min.", "Our DFT code, r²SCAN+U single point with band energies, 2 runs (9 atoms, 144 k-points, spin-polarised): 59 s (bands at 30 k-points) and 95 s (bands at 77 k-points) on 16 vCPUs (Intel Xeon).", "Our DFT code, r²SCAN+U single point with band energies (9 atoms, 3×3×3 k-mesh, bands at 15 k-points, spin-polarised): 50 s on 4 vCPUs (Intel Xeon).", "Our DFT code, r²SCAN+U+SOC single point with band energies, 2 runs (9 atoms, 3×3×3 k-mesh): 3.0 min (bands at 15 k-points) and 13 min (with a search for the band edges over many further k-points) on 16 vCPUs (Intel Xeon).", "Together these used 14 vCPU-hours."]}}